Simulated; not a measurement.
{"series": "Rh(C2H4)(acac)* → Rh(acac)* + C2H4* (acac is acetylacetonate, C5H7O2), on the clean faces of conductors", "what_changes": "the face", "about": "These values are gathered from the members' own records, and the series may have further members that aren't given here. A pair of members is compared in the methods that have both. The methods disagree on it if two put it in opposite orders, each by more than any stated margin, and it's otherwise too close to tell if one is within that margin. Signs are counted likewise. A percentage is null where the mean size is within the margin. Agreement between methods doesn't show that they're right.", "quantities": [{"quantity": "the reaction's energy, in eV", "methods_and_checks": ["Plane-wave PAW DFT. rev-vdW-DF2 made the structures and vibrations, from starts that learned potentials proposed, and r²SCAN+rVV10, optB88-vdW and RPBE are single points on those structures. optB88-vdW is close kin to rev-vdW-DF2, so their agreement shows little, and RPBE has no dispersion, so it binds large fragments too weakly. A star marks what is adsorbed. Each fragment is alone in its cell on a clean face, where a film that grows is crowded and rough. Energies are electronic, with no zero-point energy unless they say so. Against 9 binding energies of H, O and small molecules on Ru, Rh and Ir, derived from measurements, the mean absolute error was 0.33 eV (29% of the mean size) in rev-vdW-DF2, 0.49 (43%) in r²SCAN+rVV10, 0.33 (29%) in optB88-vdW and 0.29 (25%) in RPBE. In rev-vdW-DF2, all of them were too strong. RPBE's error is mostly that of NH₃ and two alkanes, which it binds too weakly or not at all. In rev-vdW-DF2, 7 differences between them of over 0.2 eV (0.61 on average) were 25% off, and 100% had the right sign. So rev-vdW-DF2 missed our pass mark (0.2 eV and 25%, with differences under 50% off and 85% right in sign). Trends between faces are barely tested. No measured case had a halogen, a precursor or a large ligand, or was on Mo or a compound. In all 26 whole reactions that were checked against tabulated enthalpies (of metal halides, carbonyls and RuO₄), all four methods put the way from the gaseous precursor to the film too far uphill, by a mean 1.6 to 1.9 eV a molecule (47% to 57% of the mean size). Their spread doesn't show this error, and how it's shared among the steps is unknown."], "members": [{"member": "Rh(100)", "rev-vdW-DF2": 0.18, "r²SCAN+rVV10": 0.15, "optB88-vdW": 0.19, "RPBE": 0.36}, {"member": "Rh(111)", "rev-vdW-DF2": 0.23, "r²SCAN+rVV10": 0.32, "optB88-vdW": 0.16, "RPBE": -0.1}, {"member": "Rh(211)", "rev-vdW-DF2": -0.4, "r²SCAN+rVV10": -0.42, "optB88-vdW": -0.36, "RPBE": -0.6}], "agreement": {"margin": 0.05, "all methods but RPBE": {"on_each_member's_sign": {"agree": 3, "disagree": 0}, "on_each_pair's_order": {"agree": 2, "disagree": 0, "too_close_to_tell": 1}}, "all methods": {"on_each_member's_sign": {"agree": 2, "disagree": 1}, "on_each_pair's_order": {"agree": 2, "disagree": 1}}, "r²SCAN+rVV10 against rev-vdW-DF2": {"on_each_member's_sign": {"agree": 3, "disagree": 0}, "on_each_pair's_order": {"agree": 2, "disagree": 0, "too_close_to_tell": 1}, "mean_difference": 0.0133, "mean_absolute_difference_as_percent_of_the_mean_size": 17.3, "mean_absolute_difference_in_changes_between_members_as_percent_of_their_mean_size": 19.0}, "optB88-vdW against rev-vdW-DF2": {"on_each_member's_sign": {"agree": 3, "disagree": 0}, "on_each_pair's_order": {"agree": 2, "disagree": 0, "too_close_to_tell": 1}, "mean_difference": -0.00667, "mean_absolute_difference_as_percent_of_the_mean_size": 14.8, "mean_absolute_difference_in_changes_between_members_as_percent_of_their_mean_size": 17.5}, "RPBE against rev-vdW-DF2": {"on_each_member's_sign": {"agree": 2, "disagree": 1}, "on_each_pair's_order": {"agree": 2, "disagree": 0, "too_close_to_tell": 1}, "mean_difference": -0.117, "mean_absolute_difference_as_percent_of_the_mean_size": 87.7, "mean_absolute_difference_in_changes_between_members_as_percent_of_their_mean_size": 81.0}}}, {"quantity": "the barrier, as the rise from the reactants to the highest of them, the top and the products, in eV", "methods_and_checks": ["Plane-wave PAW DFT. rev-vdW-DF2 made the structures and vibrations, from starts that learned potentials proposed, and r²SCAN+rVV10, optB88-vdW and RPBE are single points on those structures. optB88-vdW is close kin to rev-vdW-DF2, so their agreement shows little, and RPBE has no dispersion, so it binds large fragments too weakly. A star marks what is adsorbed. Each fragment is alone in its cell on a clean face, where a film that grows is crowded and rough. Energies are electronic, with no zero-point energy unless they say so. Against 15 barriers of small molecules on Ru, Rh, Ir and NiAl, derived from measurements (three are those of functionals that match molecular beams, one of them RPBE), the mean absolute error was 0.41 eV (46% of the mean size) in rev-vdW-DF2, 0.50 (55%) in r²SCAN+rVV10, 0.35 (39%) in optB88-vdW and 0.16 (18%) in RPBE. On average rev-vdW-DF2 put the 7 from the gas 0.56 eV (77%) too low, the 5 splittings on the surface 0.29 eV (31%) too low and the 3 recombinations 0.28 eV (22%) too high. In rev-vdW-DF2, 29 differences between them of over 0.2 eV (0.87 on average) were 58% off, and 86% had the right sign. So rev-vdW-DF2 missed our pass mark (0.2 eV and 25%, with differences under 50% off and 85% right in sign). RPBE met it. Trends between faces are barely tested. No measured case had a halogen, a precursor or a large ligand, or was on Mo or a silicide. In all 26 whole reactions that were checked against tabulated enthalpies (of metal halides, carbonyls and RuO₄), all four methods put the way from the gaseous precursor to the film too far uphill, by a mean 1.6 to 1.9 eV a molecule (47% to 57% of the mean size). Their spread doesn't show this error, and how it's shared among the steps is unknown."], "members": [{"member": "Rh(100)", "rev-vdW-DF2": 0.64, "r²SCAN+rVV10": 0.63, "optB88-vdW": 0.61, "RPBE": 0.76}, {"member": "Rh(111)", "note": "On a rigid slab the saddle has no imaginary mode, so its lowest one is left out of the rates.", "rev-vdW-DF2": 0.27, "r²SCAN+rVV10": 0.32, "optB88-vdW": 0.24, "RPBE": 0.13}, {"member": "Rh(211)", "rev-vdW-DF2": 0.36, "r²SCAN+rVV10": 0.37, "optB88-vdW": 0.42, "RPBE": 0.57}], "agreement": {"margin": 0.05, "all methods but RPBE": {"on_each_member's_sign": {"agree": 3, "disagree": 0}, "on_each_pair's_order": {"agree": 2, "disagree": 0, "too_close_to_tell": 1}}, "all methods": {"on_each_member's_sign": {"agree": 3, "disagree": 0}, "on_each_pair's_order": {"agree": 2, "disagree": 0, "too_close_to_tell": 1}}, "r²SCAN+rVV10 against rev-vdW-DF2": {"on_each_member's_sign": {"agree": 3, "disagree": 0}, "on_each_pair's_order": {"agree": 2, "disagree": 0, "too_close_to_tell": 1}, "mean_difference": 0.0167, "mean_absolute_difference_as_percent_of_the_mean_size": 5.5, "mean_absolute_difference_in_changes_between_members_as_percent_of_their_mean_size": 16.2}, "optB88-vdW against rev-vdW-DF2": {"on_each_member's_sign": {"agree": 3, "disagree": 0}, "on_each_pair's_order": {"agree": 3, "disagree": 0}, "mean_difference": 0.0, "mean_absolute_difference_as_percent_of_the_mean_size": 9.4, "mean_absolute_difference_in_changes_between_members_as_percent_of_their_mean_size": 24.3}, "RPBE against rev-vdW-DF2": {"on_each_member's_sign": {"agree": 3, "disagree": 0}, "on_each_pair's_order": {"agree": 3, "disagree": 0}, "mean_difference": 0.0633, "mean_absolute_difference_as_percent_of_the_mean_size": 37.0, "mean_absolute_difference_in_changes_between_members_as_percent_of_their_mean_size": 94.6}}}]}